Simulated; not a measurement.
{"formula": "MgGa2Te2Se2", "space_group": "C2", "property": "spin–orbit splittings at the band edges", "method": {"name": "r²SCAN with spin–orbit coupling", "program": "dft", "known_error": "In our tests on 11 semiconductors with no atom heavier than tellurium, r²SCAN's split-off energies were typically 5% under the measured ones (in Carrier and Wei, arXiv:cond-mat/0403409), while its gaps are usually too narrow, and its spin splittings have had only one test against measurement (Sakano et al., arXiv:1205.3005)."}, "notes": ["The bands, and so the gap, were made self-consistent with spin–orbit coupling, with no atom moved.", "Coordinates of k are in the reciprocal axes of the conventional cell.", "The remaining notes are on the crystal's structure and ground state.", "The gap in r²SCAN+rVV10 is typically 20 to 30% too narrow, by our tests.", "With spin–orbit coupling a gap in r²SCAN+rVV10 is usually too narrow, so it needn't be nearer the real one than the gap without."], "values": {"r²SCAN_gap_without_the_coupling_eV": 2.04, "r²SCAN_gap_with_the_coupling_eV": 1.89, "valence_top_at": "Γ", "conduction_bottom_at": "zone-boundary point k = (1, 0, −0.5)", "valence_split_off_energy_eV": 0.64, "valence_spin_splitting_meV": 0, "valence_spin_splitting_coefficient_α_eV_Å": 0.11, "conduction_spin_splitting_meV": 0, "conduction_spin_splitting_coefficient_α_eV_Å": 0.23}, "structure": {"cell": {"a": 8.324, "b": 11.135, "c": 5.902, "beta": 133.15}, "sites": [["Mg", "2a", 0, 0, 0], ["Ga", "2a", 0, 0.5105, 0], ["Ga", "2b", 0, 0.2707, 0.5], ["Te", "4c", 0.2234, 0.6514, 0.4845], ["Se", "4c", 0.2292, 0.379, 0.991]], "relaxed_in": "r²SCAN+rVV10", "starting_structure": "a calculated one, made by putting other elements into a structure from the Materials Project or the Crystallography Open Database and relaxing it with the learned potential PET-OMat"}, "ground_state": {"method": "r²SCAN+rVV10", "program": "dft", "energy_above_hull_meV_per_atom": 36, "magnetic_order": "none"}, "notes_on_the_results": {"notes": ["Without the coupling, the valence edge at Γ has three levels within 243 meV. With it, the second pair of levels there lies 191 meV lower than the first, and the third 761 meV lower. That fits one threefold level which the crystal field has split, with a split-off energy of 639 meV, though the levels' orbitals weren't examined.", "Without the coupling, the conduction edge isn't a threefold level that lies clear of the other bands, so it gets no split-off energy.", "Spins at the valence edge: the band's two branches lie within 1 meV of each other. Near Γ they part by 2αk, with a linear coefficient α of 0.11 eV Å roughly along [1 0 3], 0.06 along [0 1 0], and next to nothing at right angles to both. The spins point towards the point or away from it, in a radial pattern, one way where k lies roughly along [1 0 3] and the other way where it lies across that. Their component along any one axis makes up at most 74% of their squared length, with each direction of k weighted by its splitting squared. Rashba's pattern makes up 10% of the spins' squared length, with the same weights.", "Spins at the conduction edge: the band's two branches lie within 1 meV of each other. Near the zone-boundary point k = (1, 0, −0.5) they part by 2αk, with a linear coefficient α of 0.23 eV Å roughly along [1 0 −3], 0.06 along [0 1 0], and next to nothing at right angles to both. The spins keep mostly to one axis, roughly along [1 0 1]. Their component along it makes up 94% of their squared length, with each direction of k weighted by its splitting squared. Rashba's pattern makes up 51% of the spins' squared length, with the same weights."]}, "run_times": {"this_property": ["r²SCAN single point, 2 runs (7 atoms): 10 s (48 k-points) and 24 s (200 k-points) on 4 vCPUs (AMD EPYC).", "r²SCAN single point with band energies, 2 runs (7 atoms, 48 k-points): 18 s (bands at 34 k-points) and 31 s (bands at 109 k-points) on 4 vCPUs (AMD EPYC).", "r²SCAN+SOC single point with band energies (7 atoms, 48 k-points, with a search for the band edges over many further k-points): 39 s on 16 vCPUs (AMD EPYC).", "Together these used 16 vCPU-minutes."]}}